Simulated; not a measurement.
{"formula": "YMo2SbO9", "space_group": "C2/c", "property": "point defect", "of": {"defect": "Cr on Mo's site", "site": ["Mo", "8f", 0.2464, 0.1879, 0.6957]}, "method": {"name": "DD-RSH-CAM supercell at one k-point, with the atoms held where r²SCAN left them after a search in PBEsol, and corrected for its size", "program": "Our DFT code for the hybrid's energies, with VASP 6.6.1 for the search and the defect's orbitals, our DFT code for the band gap and the permittivities, and pydefect 0.10.1 for the correction", "known_error": "Only four levels of V to Ni in semiconductors were checked, which were 0.5 eV from measured ones on average and up to 1.2. Those checks against measurement, and any on this hybrid's levels in the notes, took its energies from VASP, and weren't repeated with our DFT code's, which are used here."}, "notes": ["Where Cr has a partly filled d or f shell, its levels are less sure, since its structures and spins come from semilocal functionals, and a hybrid too can misplace such a shell.", "An electron that might trap itself beside it wasn't sought. This Cr has no valence electron left to give once the defect's charge is 0, so at +2 the further holes are on the host's atoms. Only the nearest neighbours are listed, so longer bonds may be left out.", "The remaining notes are on the crystal's structure and ground state.", "In a wide-gap oxide of Ti, V, Nb, Ta, Mo or W, the gap in r²SCAN is typically 0 to 15% below the measured edge of absorption, by our tests."], "caution": "Some of these results are doubtful; see the notes after them.", "values": {"host_band_gap_eV": 5.46, "stable_charges": null, "transition_levels": [{"charges": "+2/0", "above_valence_band_eV": null, "below_conduction_band_eV": null}, {"charges": "0/-1", "above_valence_band_eV": 2.35, "below_conduction_band_eV": 3.11}, {"charges": "-1/-2", "above_valence_band_eV": 2.9, "below_conduction_band_eV": 2.56}]}, "structure": {"cell": {"a": 12.914, "b": 14.119, "c": 10.712, "beta": 123.86}, "sites": [["Y", "4e", 0, 0.1258, 0.25], ["Y", "4e", 0, 0.6714, 0.25], ["Mo", "8f", 0.1533, 0.1067, 0.0267], ["Mo", "8f", 0.2464, 0.1879, 0.6957], ["Sb", "8f", 0.135, 0.4822, 0.5343], ["O", "8f", 0.0182, 0.4416, 0.6011], ["O", "8f", 0.0806, 0.0147, 0.899], ["O", "8f", 0.0831, 0.2141, 0.9341], ["O", "8f", 0.1176, 0.263, 0.2729], ["O", "8f", 0.1343, 0.0883, 0.176], ["O", "8f", 0.1402, 0.1648, 0.5046], ["O", "8f", 0.1791, 0.269, 0.7549], ["O", "8f", 0.1876, 0.4085, 0.9231], ["O", "8f", 0.2133, 0.4232, 0.2013]], "relaxed_in": "r²SCAN", "starting_structure": "a calculated one from the Materials Project"}, "ground_state": {"method": "r²SCAN", "program": "our DFT code", "energy_above_hull_meV_per_atom": 0, "magnetic_order": "none"}, "notes_on_the_results": {"notes": ["Charges from +2 to −2 were calculated, in a supercell of 52 atoms whose images lie 9.6 Å apart. There, at one mean-value k-point, away from Γ, VASP relaxed 26 defect structures with PBEsol, and then, with r²SCAN, the best at each charge that the defect held. A relaxation stops, often at its first step in the second functional, once it is predicted to gain under 4 meV more in the first or 8 meV in the second, and that gain is counted. One that runs out of steps may have up to 50 meV left. The size correction (after Kumagai and Oba) uses a static permittivity of 9.2 to 13.6 by axis. Of two sites it is on the one that is lowest at a charge of 0, by 0.08 eV in PBEsol. Its other charges were started only there, and on another site its levels may differ.", "VASP then ran DD-RSH-CAM on six of the defect's structures and on the perfect cell, with the atoms held. Those are the states that were stable in r²SCAN or might become so, with any other spin that lay lowest in PBEsol but that neither of the two could hold, and the hybrid hasn't tested any other charge. The valence-band top is the perfect cell's highest level, moved by r²SCAN's step from its k-point to the true top, and the gap of 5.5 eV is DD-RSH-CAM's by our DFT code. These values leave out spin–orbit coupling, which hardly changes the ground state's gap. DD-RSH-CAM's share of exact exchange falls from 100% at short range to 27% at long range, which is the inverse of the crystal's electronic permittivity, and is half way between at 0.4 Å. Where a band edge is made of d levels whose shell isn't full, DD-RSH-CAM's gap can be far too wide: by 1 to 3 eV in the monoxides from MnO to NiO (Liu et al., 2020, J. Phys.: Condens. Matter 32, 015502). In our tests it is 0.7 eV too wide in TiO₂, whose shell is empty, and in LiCoO₂, whose cobalt has no moment, it is 6.5 eV where HSE06 gives 4.2. Our DFT code then ran each of VASP's DD-RSH-CAM supercells again, with its own PAW files, starting from VASP's spins, and sought no other spin. The hybrid's energies and forces, the potentials for its size corrections and the perfect cell's levels are all our DFT code's. VASP's runs give only the shapes and heights of the defect's orbitals, which decide whether a state counts, and the atoms' shares of the spin.", "The study in r²SCAN has these doubts. A hole traps itself beside it by 0.78 eV, and in the perfect crystal by 0.73 eV, so the defect hardly binds it, and the energy and levels at a charge of +1 aren't counted. Whether a charge more positive than 0 is stable isn't known, since that turns on an energy that this method can't give. The hybrid ran only on its structures, so a level beside a charge of +1 isn't settled here either.", "As the Fermi level rises through the gap, the defect's charge seems to go from +2 to 0, then −1, then −2. (+2/0) isn't settled, and came out 1.48 eV above the valence-band top and 3.97 eV below the conduction-band bottom. It takes more than one electron at once (negative U), and there the charge +1 lies 0.26 eV higher. (0/−1) lies 2.35 eV above the valence-band top and 3.11 eV below the conduction-band bottom. (−1/−2) lies 2.90 eV above the valence-band top and 2.56 eV below the conduction-band bottom.", "Counting from the valence-band top, the study from r²SCAN's energies, in HSE06's gap of 4.2 eV, has (+2/+1) at 0.69 eV; (+1/0) at 0.78 eV; (0/−1) at 3.04 eV; (−1/−2) at 3.56 eV. That puts (+2/+1) 3.53 eV, (+1/0) 3.45 eV, (0/−1) 1.19 eV and (−1/−2) 0.67 eV below HSE06's conduction-band bottom. That study's energy at a charge of +1 isn't plain r²SCAN's, whose self-interaction tends to spread a carrier. The trapped hole's energy is taken from its orbital, as calculated in the same structure without that carrier. Not all of that study's levels are settled.", "At a charge of 0, it has 4 O at 1.62 to 1.71 Å, where Mo had 4 O at 1.74 to 1.82 Å. At a charge of −1, with one unpaired electron and 87% of the atoms' spin on one Cr, it has 4 O at 1.66 to 1.77 Å, where Mo had 4 O at 1.74 to 1.82 Å. At a charge of −2, with two unpaired electrons and 98% of the atoms' spin on one Cr, it has 4 O at 1.72 to 1.82 Å, where Mo had 4 O at 1.74 to 1.82 Å. At a charge of +2, it has 4 O at 1.61 to 1.73 Å, where Mo had 4 O at 1.74 to 1.82 Å, and lies 0.3 Å off the site, and 3 O atoms have moved 0.7 to 0.9 Å off their sites.", "At a charge of +2, DD-RSH-CAM leaves a force of 1.6 eV/Å, net of any in the perfect cell, on an atom, so that state might gain up to some tenths of an eV by relaxing. With self-interaction taken out, the study in r²SCAN traps a hole 0.78 eV from the valence-band top, at a charge of +1. Methods can differ by half an eV or more on such a carrier, even on one structure.", "In the study in r²SCAN, the last electron at a charge of −2 is bound hardly more deeply, if at all, than one that traps itself in the perfect crystal, which gains 0.73 eV with its self-interaction avoided. So it may belong or pass to the host, and that charge may not be stable."]}, "run_times": {"this_property": ["Our DFT code, r²SCAN DFPT permittivity and Born charges with their ground state (52 atoms, 18 k-points, further k-points of its own for the field's response): 6 s on one H100 GPU.", "Our DFT code, RPA@r²SCAN dielectric matrix at one q-point with its ground state (52 atoms, 1 k-point, 3,383 empty bands, 100 eV screening cutoff): 3.4 min on 16 vCPUs (AMD EPYC).", "Our DFT code, DD-RSH-CAM single point (52 atoms, 8 k-points): 3.3 min on 32 vCPUs (AMD EPYC).", "Our DFT code, DD-RSH-CAM's screened stand-in single point with band energies (52 atoms, 8 k-points, bands at 2 k-points): 5.6 min on 32 vCPUs (AMD EPYC).", "Our DFT code, r²SCAN single point (52 atoms, 18 k-points): 14 s on 16 vCPUs (AMD EPYC).", "Our DFT code, HSE06 single point with band energies (52 atoms, 8 k-points, bands at 2 k-points): 4.5 min on 32 vCPUs (AMD EPYC).", "Our DFT code, r²SCAN single point with band energies (52 atoms, 3×3×3 k-mesh, bands at 4 k-points): 19 s on 16 vCPUs (AMD EPYC).", "Our DFT code, r²SCAN DFPT Γ-point phonons, permittivity and Born charges with their ground state (52 atoms, 18 k-points, further k-points of its own for the field's response): 5.3 min on 16 vCPUs (AMD EPYC).", "pydefect, finite-size charge corrections, 38 runs: 1 to 4 s each on 4 vCPUs, summing to 81 s.", "Our DFT code, DD-RSH-CAM single point of a supercell, 7 runs (52 atoms, 1 k-point): from 5.1 min to 22 min (spin-polarised) on 4 vCPUs (Intel Xeon), summing to 73 min.", "Its runs, timed or not, include those on the perfect crystal, and the semilocal search for the defect's structures."]}}